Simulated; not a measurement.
{"formula": "Sr2Ir4GaGe3", "space_group": "P-4m2", "property": "optical response and colour of a metal", "method": {"name": "r²SCAN", "program": "dft", "known_error": "In our tests on 21 metals, its reflectance near 633 nm missed the measured one by 4 percentage points in the median, but by 19 to 28 in copper, TiN and AuAl₂, and in an earlier test by 38 in VN."}, "notes": ["The spectrum is that of independent particles, without local fields or spin–orbit coupling. The free electrons' damping isn't calculated, but taken as 0.1 eV. The transitions between bands are smeared by 0.1 eV, and their lifetimes, which would smooth peaks and dips, are left out.", "A reflectance is a flat surface's at normal incidence, and the colour is that of its mirror reflection in daylight. They and ε are means over polarisations. The film is free-standing and has that mean ε, and the sunlight is AM1.5G. The sphere is far smaller than the wavelength, and a value for a range is a mean over photon energy.", "The lowest plasmon is taken as the first energy at which ε₁ rises through zero with an ε₂ under 2, or under 5 if that zero is sharp. The strongest peak of energy loss can lie far higher. Over 8 eV ε₁ often grazes zero, so the plasmon can be many eV wide, and another zero could have counted. Its energy hasn't been tested against measurement."], "structure": {"cell": {"a": 4.258, "c": 10.348}, "sites": [["Sr", "2g", 0, 0.5, 0.25], ["Ir", "1a", 0, 0, 0], ["Ir", "1b", 0.5, 0.5, 0], ["Ir", "2g", 0, 0.5, 0.6296], ["Ga", "1c", 0.5, 0.5, 0.5], ["Ge", "1d", 0, 0, 0.5], ["Ge", "2g", 0, 0.5, 0.8744]], "relaxed_in": "r²SCAN", "starting_structure": "a calculated one from the Alexandria database"}, "values": {"unscreened_plasma_energy_of_free_electrons_eV": 3.9, "least_unscreened_plasma_energy_over_polarisations_eV": 2.73, "polarisation_of_plasmon_and_onset": "across c", "lowest_plasmon_eV": 14.54, "interband_onset_eV": null, "reflectance_percent": {"450 nm": 53, "550 nm": 50, "633 nm": 57, "650 nm": 57}, "permittivity_at_633_nm": {"ε1": -2.7, "ε2": 17}, "interband_ε2": {"0.5 eV": 55, "0.75 eV": 49, "1 eV": 34, "1.25 eV": 27, "1.5 eV": 22, "2 eV": 16, "3 eV": 10, "5 eV": 5.5}, "plasmonic_quality_−ε1/ε2_at_633_nm": 0.16, "colour_CIELAB": {"L*": 77, "a*": 4, "b*": -1, "C*": 4}, "sunlight_absorbed_by_an_opaque_piece_percent": 42, "daylight_through_a_10_nm_film_percent": 28, "width_of_hyperbolic_range_eV": 0.0, "absorption_of_a_small_sphere_in_water_um2_per_um3": {"400 to 700 nm": 19, "700 to 1350 nm": 5.6}, "mean_interband_ε2_from_800_to_2500_nm": 36}, "ground_state": {"method": "r²SCAN", "program": "dft", "energy_above_hull_meV_per_atom": 32, "magnetic_order": "none"}, "notes_on_the_results": {"notes": ["The free electrons' plasma energy is 3.90 eV (4.4 across c and 2.7 along c). The plasmon is given for light polarised across c, where the crystal conducts best. That polarisation's ε₁ first rises through zero at 1.28 eV, but with an ε₂ of 23 that is too damped to count as a plasmon. The lowest zero that is sharp, or has little loss, is the plasmon at 14.54 eV.", "Up to 8 eV, the mean ε₂ of the transitions between bands has a local peak of 55 at 0.6 eV. For light polarised across c, the ε₂ of the transitions between bands is already over 1 at 0.3 eV, the lowest energy that is looked at, so no onset is given. A clear window, in which it stays under 1 just above the plasmon, is looked for only where the plasmon lies under 5 eV.", "At 633 nm, depending on the polarisation, it reflects 54% across c and 62% along c, a contrast of 8 points.", "The absorption of a small sphere of it in water has no strong, clear peak between 0.5 and 5 eV, but rises to 61 μm² per μm³ by 5 eV. The sphere's plasmon needs ε₁ near −3.5 and a small ε₂.", "From 1.29 eV to 1.94 eV, ε₁ is negative for one polarisation and positive for another, and that is the widest of several such stretches. But to count as hyperbolic it has to be larger in size than ε₂ in both, and no such range is 0.05 eV wide. Within that stretch it comes nearest at 1.44 eV, where ε is 3.2 + 22i across c and −17 + 26i along c."]}, "run_times": {"this_property": ["r²SCAN single point with independent-particle optics (10 atoms, 294 k-points, 147-point k-mesh for the optics, 161 bands, k·p interpolation between the k-points): 87 s on 4 vCPUs (AMD EPYC)."]}}